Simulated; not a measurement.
{"formula": "CeAsO4", "space_group": "P2_1/c", "property": "phonon spectrum", "method": {"name": "harmonic phonons by finite displacements in r²SCAN+U", "program": "The DFT code for the forces and phonopy 4.13 for the interpolation, with our own scripts for the force constants and sums", "known_error": "In our tests of r²SCAN on magnetic insulators, mostly with a U, the highest optical frequency at Γ, without any longitudinal shift, was typically 1% from the measured one and at worst 35% (17 crystals), and the entropy, which lacks the spins' part, up to 22% too low (4)."}, "notes": ["The force constants are from frozen waves at 8 distinct wavevectors, on a superlattice that is at least 13 Å across.", "The LO–TO splitting is from Born charges and ε∞ found by perturbation theory with PBEsol+U, on the crystal as relaxed in PBEsol+U, with a U of 4 eV on Ce, so the longitudinal modes and the highest frequency are less sure than the rest.", "The optical frequencies at Γ are without the shift of the longitudinal modes.", "The sums over the modes are given whether or not the crystal survives to each temperature, and leave out anharmonicity, thermal expansion and the spins' part.", "An instability between the calculated wavevectors could be missed, as could a weak one to a uniform strain.", "The Debye temperature is that of a Debye spectrum with the same mean frequency, and can lie far from the usual one, which rests on the sound waves.", "The dispersion's lines are in the reciprocal axes of the conventional cell, and run from Γ up to the wave that doubles the primitive cell. A point with * is interpolated, which is least sure for the lowest branches, and can make a real mode imaginary. At ζ = 0 the longitudinal modes have their shift for that direction.", "Wavevectors q are in the reciprocal axes of the conventional cell.", "The remaining notes are on the crystal's structure and ground state.", "A real form can lie above another if it is made at high pressure or temperature. DFT can also misrank two forms, as r²SCAN puts rutile above anatase, and hcp Co above bcc.", "In our tests on UO₂, CeO₂ and CeF₃, the gap in r²SCAN+U was about 1 to 3 eV too narrow (against the measured gaps in Chen and Kaltsoyannis, J. Phys. Chem. C 126, 11426, 2022; Lukens et al., Chemical Science, 2023; and Itoh et al., Journal of Luminescence, 2009).", "r²SCAN+U can choose the wrong magnetic order, or give one to a crystal that really has none."], "caution": "The crystal's structure or ground state is in some doubt; see the notes after the results.", "values": {"has_imaginary_modes": false, "highest_frequency_cm-1": 914, "optical_frequencies_at_gamma_cm-1": [73, 76, 80, 86, 88, 97, 99, 113, 120, 122, 127, 127, 135, 147, 149, 151, 151, 152, 160, 172, 178, 179, 187, 196, 207, 209, 216, 220, 222, 242, 244, 246, 265, 295, 312, 315, 326, 337, 357, 374, 382, 397, 402, 406, 406, 418, 431, 431, 438, 447, 450, 472, 475, 774, 786, 794, 800, 805, 806, 809, 831, 832, 832, 832, 835, 850, 850, 860, 866], "highest_longitudinal_frequency_at_gamma_cm-1": 905, "frequencies_at_zone_boundary_cm-1": {"q = (0, 0, 1/2)": [49, 49, 66, 66, 84, 84, 86, 86, 96, 96, 114, 114, 137, 137, 140, 140, 153, 153, 157, 157, 166, 166, 185, 185, 190, 190, 197, 197, 206, 206, 223, 223, 237, 237, 248, 248, 305, 305, 319, 319, 348, 348, 386, 386, 400, 400, 409, 409, 428, 428, 443, 443, 463, 463, 474, 474, 776, 776, 798, 798, 814, 814, 826, 826, 832, 832, 843, 843, 847, 847, 882, 882], "q = (0, 1/2, 0)": [52, 52, 65, 65, 82, 82, 98, 98, 106, 106, 111, 111, 118, 118, 136, 136, 143, 143, 146, 146, 161, 161, 182, 182, 196, 196, 206, 206, 214, 214, 217, 217, 244, 244, 252, 252, 292, 292, 335, 335, 368, 368, 387, 387, 393, 393, 407, 407, 427, 427, 442, 442, 449, 449, 475, 475, 789, 789, 806, 806, 815, 815, 819, 819, 834, 834, 843, 843, 856, 856, 868, 868], "q = (0, 1/2, 1/2)": [56, 56, 79, 79, 81, 81, 92, 92, 105, 105, 112, 112, 132, 132, 139, 139, 156, 156, 163, 163, 174, 174, 175, 175, 181, 181, 200, 200, 216, 216, 221, 221, 231, 231, 249, 249, 304, 304, 319, 319, 370, 370, 379, 379, 392, 392, 405, 405, 431, 431, 443, 443, 466, 466, 466, 466, 784, 784, 792, 792, 812, 812, 824, 824, 839, 839, 840, 840, 864, 864, 868, 868], "q = (1/2, 0, 0)": [61, 67, 72, 77, 80, 91, 95, 102, 105, 115, 119, 119, 129, 130, 142, 151, 156, 163, 164, 170, 173, 175, 176, 179, 182, 187, 199, 207, 208, 211, 217, 219, 242, 245, 248, 275, 295, 307, 313, 324, 350, 355, 367, 380, 381, 390, 390, 413, 414, 418, 419, 426, 482, 487, 489, 499, 781, 782, 790, 794, 798, 815, 818, 819, 830, 831, 835, 842, 853, 860, 873, 914], "q = (1/2, 0, 1/2)": [64, 64, 66, 66, 91, 91, 96, 96, 109, 109, 115, 115, 132, 132, 139, 139, 148, 148, 165, 165, 168, 168, 174, 174, 194, 194, 199, 199, 213, 213, 219, 219, 241, 241, 259, 259, 301, 301, 324, 324, 346, 346, 383, 383, 393, 393, 399, 399, 407, 407, 424, 424, 489, 489, 501, 501, 781, 781, 799, 799, 805, 805, 819, 819, 832, 832, 837, 837, 848, 848, 893, 893], "q = (1/2, 1/2, 1/2)": [68, 68, 88, 88, 91, 91, 101, 101, 112, 112, 119, 119, 134, 134, 135, 135, 149, 149, 157, 157, 172, 172, 186, 186, 188, 188, 197, 197, 210, 210, 216, 216, 247, 247, 259, 259, 291, 291, 324, 324, 368, 368, 372, 372, 395, 395, 398, 398, 404, 404, 422, 422, 487, 487, 498, 498, 787, 787, 803, 803, 806, 806, 816, 816, 830, 830, 841, 841, 849, 849, 889, 889], "q = (1/2, 1/2, 0)": [73, 73, 86, 86, 96, 96, 101, 101, 114, 114, 116, 116, 135, 135, 137, 137, 145, 145, 164, 164, 173, 173, 183, 183, 191, 191, 205, 205, 215, 215, 225, 225, 234, 234, 264, 264, 302, 302, 319, 319, 361, 361, 368, 368, 389, 389, 399, 399, 413, 413, 420, 420, 479, 479, 496, 496, 785, 785, 792, 792, 802, 802, 824, 824, 835, 835, 844, 844, 851, 851, 891, 891]}, "dispersion_cm-1": {"(ζ, 0, 0)": {"ζ = 0": [0, 0, 0, 73, 76, 80, 88, 88, 97, 99, 113, 120, 122, 127, 135, 139, 147, 149, 151, 152, 160, 164, 172, 179, 187, 196, 206, 207, 209, 220, 222, 239, 243, 244, 251, 265, 295, 312, 317, 326, 337, 357, 376, 382, 402, 406, 406, 410, 418, 431, 438, 447, 450, 472, 475, 486, 774, 790, 794, 803, 805, 806, 809, 831, 832, 832, 834, 835, 850, 860, 866, 904], "ζ = 1/4*": [38, 42, 64, 71, 79, 88, 92, 97, 104, 111, 112, 120, 132, 133, 138, 144, 151, 152, 158, 161, 164, 169, 172, 176, 184, 192, 193, 208, 217, 218, 223, 232, 234, 242, 246, 272, 293, 311, 316, 325, 344, 356, 372, 378, 390, 400, 400, 413, 415, 419, 424, 434, 473, 482, 487, 490, 777, 785, 794, 797, 799, 811, 813, 827, 831, 832, 835, 838, 854, 857, 869, 909], "ζ = 1/2": [61, 67, 72, 77, 80, 91, 95, 102, 105, 115, 119, 119, 129, 130, 142, 151, 156, 163, 164, 170, 173, 175, 176, 179, 182, 187, 199, 207, 208, 211, 217, 219, 242, 245, 248, 275, 295, 307, 313, 324, 350, 355, 367, 380, 381, 390, 390, 413, 414, 418, 419, 426, 482, 487, 489, 499, 781, 782, 790, 794, 798, 815, 818, 819, 830, 831, 835, 842, 853, 860, 873, 914]}, "(0, ζ, 0)": {"ζ = 0": [0, 0, 0, 73, 76, 81, 87, 88, 99, 104, 113, 120, 122, 127, 129, 135, 147, 149, 151, 152, 156, 160, 178, 179, 187, 196, 206, 209, 216, 220, 220, 225, 243, 244, 245, 265, 295, 312, 315, 326, 357, 374, 377, 382, 397, 406, 406, 412, 418, 431, 438, 446, 447, 450, 472, 477, 786, 794, 800, 803, 806, 809, 827, 831, 832, 832, 835, 850, 850, 855, 860, 875], "ζ = 1/4*": [27, 35, 62, 73, 77, 80, 89, 91, 101, 101, 112, 113, 122, 125, 136, 137, 137, 143, 145, 159, 161, 164, 169, 188, 192, 195, 204, 207, 215, 217, 219, 222, 240, 245, 248, 261, 292, 301, 326, 332, 358, 374, 382, 386, 392, 402, 403, 415, 418, 432, 438, 446, 448, 449, 473, 476, 787, 792, 801, 805, 808, 813, 824, 825, 832, 835, 839, 847, 853, 857, 862, 872], "ζ = 1/2": [52, 52, 65, 65, 82, 82, 98, 98, 106, 106, 111, 111, 118, 118, 136, 136, 143, 143, 146, 146, 161, 161, 182, 182, 196, 196, 206, 206, 214, 214, 217, 217, 244, 244, 252, 252, 292, 292, 335, 335, 368, 368, 387, 387, 393, 393, 407, 407, 427, 427, 442, 442, 449, 449, 475, 475, 789, 789, 806, 806, 815, 815, 819, 819, 834, 834, 843, 843, 856, 856, 868, 868]}, "(0, 0, ζ)": {"ζ = 0": [0, 0, 0, 73, 76, 80, 88, 88, 97, 99, 113, 120, 122, 127, 135, 147, 147, 149, 151, 152, 156, 172, 175, 179, 187, 196, 200, 207, 209, 220, 222, 224, 243, 244, 246, 265, 295, 312, 319, 326, 337, 357, 382, 385, 402, 406, 406, 418, 429, 431, 438, 438, 450, 471, 472, 475, 774, 786, 794, 805, 806, 809, 831, 831, 832, 832, 835, 838, 850, 860, 866, 881], "ζ = 1/4*": [29, 34, 61, 62, 76, 79, 84, 91, 95, 103, 107, 120, 133, 135, 136, 141, 147, 149, 152, 160, 161, 164, 178, 184, 193, 194, 199, 200, 212, 214, 218, 224, 233, 243, 248, 258, 302, 309, 311, 327, 340, 357, 380, 392, 393, 401, 410, 418, 426, 429, 440, 443, 454, 470, 472, 475, 774, 781, 796, 801, 809, 814, 828, 830, 831, 832, 839, 840, 849, 852, 875, 883], "ζ = 1/2": [49, 49, 66, 66, 84, 84, 86, 86, 96, 96, 114, 114, 137, 137, 140, 140, 153, 153, 157, 157, 166, 166, 185, 185, 190, 190, 197, 197, 206, 206, 223, 223, 237, 237, 248, 248, 305, 305, 319, 319, 348, 348, 386, 386, 400, 400, 409, 409, 428, 428, 443, 443, 463, 463, 474, 474, 776, 776, 798, 798, 814, 814, 826, 826, 832, 832, 843, 843, 847, 847, 882, 882]}}, "density_of_states": {"bin_width_cm-1": 50, "percent_of_modes": [1, 10, 13, 13, 11, 4, 5, 8, 8, 5, 0, 0, 0, 0, 0, 5, 12, 5, 0]}, "mean_frequency_cm-1": 371, "mean_frequency_by_element_cm-1": {"Ce": 125, "As": 333, "O": 442}, "debye_temperature_of_the_mean_frequency_K": 712, "widest_gap_cm-1": 267, "branch_groups": [{"branches": 36, "range_cm-1": [0, 275], "kinetic_energy_percent": {"O": 47, "Ce": 33, "As": 20}}, {"branches": 20, "range_cm-1": [289, 507], "kinetic_energy_percent": {"O": 87, "As": 12}}, {"branches": 16, "range_cm-1": [774, 914], "kinetic_energy_percent": {"O": 86, "As": 14}}], "zero_point_energy_meV_per_atom": 69.0, "vibrational_free_energy_meV_per_atom": {"50 K": 69, "100 K": 67, "200 K": 56, "298 K": 37, "600 K": -55, "1000 K": -232}, "vibrational_entropy_J_per_K_mol_atoms": {"50 K": 1.8, "100 K": 6.2, "200 K": 14.7, "298 K": 21.5, "600 K": 36.2, "1000 K": 48.2}, "isochoric_heat_capacity_J_per_K_mol_atoms": {"50 K": 3.9, "100 K": 9.2, "200 K": 15.3, "298 K": 18.7, "600 K": 22.8, "1000 K": 24.1}, "isochoric_specific_heat_at_298_K_J_per_g_K": 0.402, "mean_on_site_force_constant_N_per_m": {"Ce": 162, "As": 793, "O": 251}, "rms_displacement_along_one_axis_at_298_K_Å": {"Ce": 0.078, "As": 0.069, "O": 0.101}, "rms_displacement_along_one_axis_at_0_K_Å": {"Ce": 0.034, "As": 0.035, "O": 0.061}, "rms_displacement_by_axis_at_298_K_Å": {"Ce": {"a": 0.079, "b": 0.074, "c": 0.078}, "As": {"a": 0.066, "b": 0.069, "c": 0.07}, "O": {"a": 0.097, "b": 0.104, "c": 0.099}}}, "structure": {"cell": {"a": 6.739, "b": 7.185, "c": 8.397, "beta": 126.37}, "sites": [["Ce", "4e", 0.1829, 0.153, 0.2817], ["As", "4e", 0.3115, 0.6632, 0.1971], ["O", "4e", 0.1093, 0.6575, 0.6104], ["O", "4e", 0.1785, 0.0027, 0.7471], ["O", "4e", 0.3443, 0.6085, 0.0178], ["O", "4e", 0.3941, 0.2141, 0.1174]], "relaxed_in": "r²SCAN+U (U = 1 eV on Ce)", "starting_structure": "a measured one from the Crystallography Open Database"}, "ground_state": {"method": "r²SCAN+U", "program": "dft", "energy_above_hull_meV_per_atom": 6, "magnetic_order": "ferromagnetic", "kind_of_order_is_decided_in_this_method": false}, "notes_on_the_results": {"notes": ["The zone's boundary is listed only where a wave doubles the cell. The softest mode there has 56% of its kinetic energy on Ce, 25% on O and 19% on As, and moves the atoms mostly along a. O moves furthest.", "The forces are those of its calculated ferromagnetic order at 0 K.", "The remaining notes are on the crystal's structure and ground state.", "The crystal lies 6 meV per atom above another structure of this formula, one from the Materials Project in space group P2_1/c, which starts out like this one and relaxes to a lower minimum.", "The magnetic order is undecided, since the lowest states are too close to rank with confidence.", "The gap depends on the order: in r²SCAN+U and on the same k-points, another state, with opposed spins and no net moment, has a gap that is 0.05 eV wider.", "The lower structure of this formula is probably the crystal itself, calculated on other k-points, so the energy above the hull may be only their error."]}, "run_times": {"this_property": ["r²SCAN+U single point, 163 runs (spin-polarised): from 2.6 min (24 atoms, 96 k-points) to 36 min (48 atoms, 48 k-points) on 16 vCPUs (Intel Xeon), summing to 43 h.", "PBEsol+U single point, with its SCF unconverged (24 atoms, 36 k-points, spin-polarised): 4.3 min on 4 vCPUs (Intel Xeon).", "PBEsol+U single point, 2 runs (24 atoms, spin-polarised): 2.4 min (126 k-points) and 3.5 min (36 k-points) on 16 vCPUs (Intel Xeon).", "PBEsol+U single point, 3 runs (24 atoms, spin-polarised): from 69 s (3×3×3 k-mesh, light settings) to 2.0 min (36 k-points) on 4 vCPUs (Intel Xeon), summing to 4.4 min.", "PBEsol+U search for the lowest filling of the orbitals, 2 runs (24 atoms, 8 k-points, spin-polarised, light settings): 58 s to 7.7 min each on 4 vCPUs (Intel Xeon).", "PBEsol+U relaxation (24 atoms, 36 k-points, spin-polarised, 7 steps): 2.2 min on 16 vCPUs (Intel Xeon).", "PBEsol+U single point with band energies, 2 runs (24 atoms, 126 k-points, spin-polarised): 72 s (bands at 77 k-points) and 75 s (bands at 20 k-points) on 16 vCPUs (Intel Xeon).", "PBEsol+U DFPT permittivity and Born charges with their ground state (24 atoms, 48 k-points, 4×4×4 k-mesh for the field's response in a reduced basis, spin-polarised): 8.3 min on 16 vCPUs (Intel Xeon).", "phonopy, phonon spectrum and thermal properties from given force constants (24 atoms): 7 s on 4 vCPUs (AMD EPYC).", "phonopy, phonon density of states from given force constants (24 atoms): 4 s on 4 vCPUs (AMD EPYC).", "phonopy, phonon dispersion from given force constants (24 atoms): 2 s on 4 vCPUs (AMD EPYC).", "Together these used 692 vCPU-hours."]}}